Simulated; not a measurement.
{"formula": "Mg3Hg", "space_group": "R32", "property": "orbital make-up of the electronic states", "method": {"name": "r²SCAN, with Löwdin's projections of the states", "program": "our DFT code", "known_error": "In our tests on 61 crystals, our DFT code and VASP agreed within 0.05 eV on a centre and 1 point on a share nine times in ten, but another choice of orbitals often changes a share by 10 to 60% of itself, and typically moves a centre by 0.1 eV, or by 0.3 for an early metal's d and 0.7 for a metal's p."}, "notes": ["Our DFT code projects the states on free atoms' orbitals, made orthogonal by Löwdin's method, and our own script averages over energy, so counts and shares are approximate.", "A shell's centre is the mean energy of the middle 80% of its filled states, over all its element's atoms, and its marks are the means around their 10% and 90% points. Its count includes its share of the bonds, so a formally empty shell has one too.", "Energies are from the Fermi level, and states are counted down to −17 eV. A shell may have gaps between its marks, so its centre is a mean and needn't be a level. Weight in a distant band can pull a mark far out, and the centre too.", "Densities of states are of both spins, and are converged to about 5%, except beside narrow peaks and in dips. Those at the Fermi level are averaged over about 0.1 eV, so beside a steep edge they take in its tail.", "These states are calculated without spin–orbit coupling, which would split Hg 5d.", "The remaining notes are on the crystal's structure and ground state.", "A real form can lie above another if it is made at high pressure or temperature. DFT can also misrank two forms, as r²SCAN puts rutile above anatase, and hcp Co above bcc."], "caution": "Some of these results are doubtful; see the notes after them.", "values": {"filled_shells": {"Hg 5d": {"electrons_per_atom": 9.9, "centre_eV": -8.16, "lower_mark_eV": -8.3, "upper_mark_eV": -8.0}}, "states_at_the_fermi_level_per_eV_per_atom": 0.37, "mean_states_per_eV_per_atom_in_ranges_from_the_fermi_level": {"−1.5 to 0 eV": 0.32, "−0.3 to 0 eV": 0.32, "0 to 0.3 eV": 0.36, "0 to 1.5 eV": 0.36}, "shares_at_the_fermi_level_percent": {"Hg 5d": 1, "the rest": 99}, "states_at_the_fermi_level_per_eV_per_atom_of_its_element": {"Hg 5d": 0.015}}, "structure": {"cell": {"a": 8.256, "c": 26.344}, "sites": [["Mg", "6c", 0, 0, 0.0559], ["Mg", "6c", 0, 0, 0.1788], ["Mg", "6c", 0, 0, 0.3646], ["Mg", "18f", 0.0054, 0.7497, 0.7245], ["Mg", "18f", 0.028, 0.3018, 0.5561], ["Hg", "9d", 0.32, 0, 0], ["Hg", "9e", 0.6722, 0, 0.5]], "relaxed_in": "r²SCAN", "starting_structure": "a calculated one from the Materials Project"}, "ground_state": {"method": "r²SCAN", "program": "our DFT code", "energy_above_hull_meV_per_atom": 39, "magnetic_order": "none"}, "notes_on_the_results": {"notes": ["Within 1.5 eV of the Fermi level the density of states, per eV and atom and averaged over about 0.1 eV, is highest (0.41) at −1.25 eV. Within 1.5 eV of the Fermi level it is lowest (0.26) at −0.30 eV.", "The rest of the states lies in shells that aren't named, such as most elements' outer s, or in no orbital, as between the atoms. At the Fermi level it is so large that the named shells are a poor description. Most metals' empty p shells aren't projected on, so their neighbours' counts and shares take in part of that weight.", "The remaining notes are on the crystal's structure and ground state.", "Another structure of this formula, one from the Materials Project in space group P6_3/mmc, lies 25 meV per atom below the crystal."]}, "run_times": {"this_property": ["Our DFT code, r²SCAN single point with density of states (24 atoms, 5×5×5 k-mesh, 10×10×10 k-mesh for the density of states): 4.8 min on 16 vCPUs (Intel Xeon)."]}}